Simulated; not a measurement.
{"formula": "Rb2MgTiS4", "space_group": "I-4", "property": "Bader charges", "method": {"name": "r²SCAN+rVV10, with Bader's analysis of the density", "program": "our DFT code", "known_error": "In our tests on over 100 crystals, our DFT code's and VASP's mean charges of an element differed by 0.01 e in the median, and by about 0.3 e at most, in perchlorates, where our DFT code's match a calculation with all the electrons."}, "notes": ["A Bader charge is not an oxidation state: in a salt it's usually smaller, and in an alloy it also counts how the atoms share the space.", "Our own script averages the atoms' charges, and gives any maximum of the density on a bond between two like atoms of a non-metal or metalloid to those atoms.", "The remaining notes are on the crystal's structure and ground state.", "The gap in r²SCAN+rVV10 is typically 20 to 30% too narrow, by our tests."], "values": {"mean_charges_e": {"Rb": 0.83, "Mg": 1.67, "Ti": 1.83, "S": -1.29}, "mean_basin_volumes_Å3": {"Rb": 29.1, "Mg": 6.5, "Ti": 10.3, "S": 38.2}}, "structure": {"cell": {"a": 7.206, "c": 8.772}, "sites": [["Rb", "2a", 0, 0, 0], ["Rb", "2c", 0, 0.5, 0.25], ["Mg", "2b", 0, 0, 0.5], ["Ti", "2d", 0, 0.5, 0.75], ["S", "8g", 0.1425, 0.2711, 0.617]], "relaxed_in": "r²SCAN+rVV10", "starting_structure": "a calculated one from the Alexandria database"}, "ground_state": {"method": "r²SCAN+rVV10", "program": "our DFT code", "energy_above_hull_meV_per_atom": 79, "magnetic_order": "none"}, "run_times": {"this_property": ["Our DFT code, r²SCAN+rVV10 single point with Bader charges (8 atoms, 192 k-points): 38 s on 4 vCPUs (Intel Xeon)."]}}